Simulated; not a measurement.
{"formula": "Tm2CdGe2", "space_group": "P4/mbm", "property": "electric field gradients and quadrupole couplings", "method": {"name": "r²SCAN", "program": "our DFT code", "known_error": "In our tests on 74 crystals, 83 quadrupole couplings of various elements lay typically 10% from the measured ones, and within 25% four times in five, though small ones can be far off."}, "notes": ["The gradients are for atoms at rest. Vzz is the tensor's principal value of largest size. A coupling is the size of eQVzz/h, for the isotope's tabulated quadrupole moment Q (Stone, IAEA, INDC(NDS)-0833, 2021).", "In our tests on five metals of lanthanides with 4f in the core, each relaxed in both codes, our DFT code's and VASP's gradients at atoms other than the lanthanide and Pt differed by up to a quarter, and small ones and their asymmetries by more.", "Any hyperfine field from the 4f moments of Tm is left out.", "The remaining notes are on the crystal's structure and ground state.", "Tm is calculated as trivalent, with its 4f electrons held in the core, so their moment and levels are left out. Its PAW file is pslibrary's, regenerated with an added f projector that was set by agreement with VASP."], "caution": "Some of these results are doubtful; see the notes after them.", "values": {"sites": {"Tm": {"Vzz_1e21_V_per_m2": null}, "Cd": {"Vzz_1e21_V_per_m2": -3.51, "asymmetry": 0.0}, "Ge": {"Vzz_1e21_V_per_m2": -11.4, "asymmetry": 0.42, "Vzz_axis": "along c", "isotope": "73Ge", "quadrupole_coupling_size_MHz": 54.0, "highest_NQR_line_MHz": 8.87}}}, "structure": {"cell": {"a": 7.195, "c": 4.122}, "sites": [["Tm", "4g", 0.178, 0.678, 0], ["Cd", "2b", 0, 0, 0.5], ["Ge", "4h", 0.3779, 0.8779, 0.5]], "relaxed_in": "r²SCAN", "starting_structure": "a calculated one from the Materials Project"}, "ground_state": {"method": "r²SCAN", "program": "our DFT code", "energy_above_hull_meV_per_atom": 0, "magnetic_order_without_4f_moments": "none"}, "notes_on_the_results": {"notes": ["In 10²¹ V/m², Vzz comes out as +8.07 (asymmetry 0.90) at Tm. That isn't given as a value, since the 4f electrons are frozen as a round shell, which leaves out their own gradient.", "By Löwdin's projections, Ge's p orbital along the axis of Vzz holds 1.21 electrons, and the two across it 1.04 each on average. These counts move charge from anions to cations, so they compare only between sites with like neighbours, and to about 0.03 electron. In our tests an imbalance of under 0.2 electron followed the gradient poorly.", "At Cd, a coarser mesh of k-points may change the gradient by up to a quarter, or by 0.04 × 10²¹ V/m² where it is small.", "Where the asymmetry is near 1, Vzz's sign and axis say little."]}, "run_times": {"this_property": ["Our DFT code, r²SCAN single point with electric field gradients, 2 runs (10 atoms): 11 s (882 k-points) and 20 s (1,792 k-points) on 16 vCPUs (AMD EPYC).", "Our DFT code, r²SCAN single point (10 atoms, 400 k-points): 24 s on 4 vCPUs (AMD EPYC).", "Together these used 9.9 vCPU-minutes."]}}